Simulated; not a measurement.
{"formula": "SrCu2Al3", "space_group": "Cmcm", "property": "relaxed structure and formation energy", "method": {"name": "r²SCAN", "program": "dft", "known_error": "On alloys and other crystals with few anions or none in our tests, it missed measured formation enthalpies by 0.05 eV per atom and volumes by 1.5% on average. Its competing phases and elements may have used any of our builds. Put on one zero, their energies agreed within 0.13 meV per atom in nine of ten, but about one magnetic run in fifty ended in another state."}, "notes": ["A learned potential took the relaxation's first steps, and DFT finished it. No distortion of lower symmetry was looked for, except any that an order of spins or orbitals brings, so the crystal may be unstable against one.", "The hull is built from a list of measured and predicted phases of these elements, in the same method. Most of those were relaxed by a learned potential and then loosely by DFT, which in a few left the potential's cell as it was.", "In our tests the cohesive energies of 22 transition metals missed by 0.4 eV per atom on average, and a compound carries its elements' errors in proportion.", "The states at the Fermi level are averaged over about 0.1 eV.", "A label such as Al1 counts that element's sites, in the structure's order.", "The formation energy is relative to fcc Sr (ferromagnetic in r²SCAN, unlike the real metal; the moments lower that metal by about 8 meV per Sr atom), fcc Cu and fcc Al.", "Our list of phases has no other structure of this formula, so none was compared."], "structure": {"cell": {"a": 10.52, "b": 8.108, "c": 5.146}, "sites": [["Sr", "4c", 0, 0.1599, 0.25], ["Cu", "8e", 0.2983, 0, 0], ["Al", "4c", 0, 0.5696, 0.25], ["Al", "8g", 0.1978, 0.7732, 0.25]], "relaxed_in": "r²SCAN", "before_relaxation": {"source": "a calculated one from the Open Quantum Materials Database", "space_group": "Cmcm", "cell": {"a": 10.534, "b": 8.188, "c": 5.184}, "sites": [["Sr", "4c", 0, 0.1606, 0.25], ["Cu", "8e", 0.2967, 0, 0], ["Al", "4c", 0, 0.568, 0.25], ["Al", "8g", 0.1962, 0.7737, 0.25]]}}, "values": {"formation_energy_eV_per_atom": -0.342, "energy_above_hull_meV_per_atom": 0, "cohesive_energy_eV_per_atom": 3.74, "band_gap_eV": 0.0, "states_at_fermi_level_per_eV_per_atom": 0.19, "unenhanced_sommerfeld_coefficient_mJ_per_K2_per_mol_of_atoms": 0.45, "density_g_per_cm3": 4.47, "volume_Å3_per_atom": 18.29, "magnetic_order": "none", "dimensions_of_bonding": 3, "is_polar": false, "nearest_neighbours_Å": {"Cu–Al": 2.48, "Sr–Al": 3.31}, "neighbours": {"Sr": "11 Al at 3.31 to 3.76 Å, 8 Cu (4 at 3.63 and 4 at 3.71 Å) and 2 Sr at 3.65 Å", "Cu": "6 Al (2 at 2.48, 2 at 2.54 and 2 at 2.56 Å), 2 Cu at 2.57 Å and 4 Sr (2 at 3.63 and 2 at 3.71 Å)", "Al1": "4 Cu at 2.54 Å, 4 Al (2 at 2.66 and 2 at 2.81 Å) and 3 Sr (1 at 3.32 and 2 at 3.38 Å)", "Al2": "4 Cu (2 at 2.48 and 2 at 2.56 Å), 3 Al (1 at 2.66 and 2 at 2.82 Å) and 4 Sr (1 at 3.31, 2 at 3.35 and 1 at 3.76 Å)"}, "lowest_mixture_of_other_formulas": [{"formula": "SrCuAl2", "space_group": "Cmcm", "share_of_atoms": 0.476, "formation_energy_eV_per_atom": -0.327, "structure_is_by_analogy": true}, {"formula": "SrCu7Al6", "space_group": "Cmcm", "share_of_atoms": 0.333, "formation_energy_eV_per_atom": -0.351, "structure_is_by_analogy": true}, {"formula": "SrCu2Al5", "space_group": "Immm", "share_of_atoms": 0.191, "formation_energy_eV_per_atom": -0.324, "structure_is_from": "Alexandria"}], "energy_above_that_mixture_meV_per_atom": -7}, "notes_on_the_results": {"notes": ["The relaxed crystal is itself among the listed phases, one from OQMD.", "No lower state came from starting with parallel spins.", "Its electrons could fill whole bands, but these overlap the next by at least 1.43 eV."]}, "run_times": {"relaxation_and_ground_state": ["The learned potential PET-MAD, first guess at the structure, which DFT may not use (12 atoms): 13 s on 4 vCPUs (AMD EPYC).", "r²SCAN single point, 3 runs (12 atoms): from 8 s (48 k-points, spin-polarised) to 19 s (448 k-points) on 4 vCPUs (Intel Xeon 6975P-C), summing to 36 s.", "r²SCAN single point (12 atoms, 180 k-points, spin-polarised, light settings): 3 s on one H100 GPU.", "r²SCAN single point (12 atoms, 180 k-points, spin-polarised, light settings): 5 s on 16 vCPUs (AMD EPYC).", "r²SCAN relaxation, 2 runs (12 atoms): 7 s (192 k-points, 5 steps) and 7 s (448 k-points, 3 steps) on 16 vCPUs (AMD EPYC).", "r²SCAN single point with band energies (12 atoms, 200 k-points, bands at 180 k-points): 25 s on 4 vCPUs (Intel Xeon 6975P-C).", "Together these used 10 vCPU-minutes and 3 s of an H100."]}}